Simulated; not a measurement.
{"formula": "CsSnIO6", "space_group": "P312", "property": "refractive index and optical absorption", "method": {"name": "r²SCAN by independent particles, moved to HSE06's gap, without excitons, local fields, phonons or spin–orbit coupling", "program": "dft", "known_error": "In our tests on 54 crystals with direct gaps over 1.2 eV, it missed the refractive index measured below the gap by 3% on average, while Abbe numbers were about a quarter too high, and absorption near the edge was often only half the measured."}, "notes": ["If p, d or f levels of I form a band edge, spin–orbit coupling mixes them, which can brighten a weak or forbidden transition, though not one that parity forbids, and can shrink the spread between polarisations.", "The remaining notes are on the crystal's structure and ground state.", "The gap in r²SCAN is typically 20 to 30% too narrow, by our tests."], "values": {"refractive_index_at_long_wavelengths": 1.71, "electronic_permittivity": 2.93, "refractive_index_at_589_nm": 1.74, "refractive_index_at_589_nm_by_polarisation": {"across c": 1.75, "along c": 1.71}, "birefringence_at_long_wavelengths": 0.04, "birefringence_at_589_nm": 0.043, "abbe_number": 40, "onset_of_direct_absorption_at_1_per_μm_eV": 4.88, "onset_above_band_gap_eV": 0.71, "onset_of_direct_absorption_at_10_per_μm_eV": 5.28, "direct_absorption_at_589_nm_per_μm": 0, "efficiency_of_an_ideal_solar_cell_0.5_μm_thick_by_direct_absorption_percent": 0.0}, "structure": {"cell": {"a": 5.313, "c": 6.794}, "sites": [["Cs", "1a", 0, 0, 0], ["Sn", "1d", "1/3", "2/3", 0.5], ["I", "1f", "2/3", "1/3", 0.5], ["O", "6l", 0.3956, 0.0254, 0.6613]], "relaxed_in": "r²SCAN", "starting_structure": "a calculated one, made by putting other elements into a structure from the Materials Project or the Crystallography Open Database and relaxing it with the learned potential PET-OMat"}, "ground_state": {"method": "r²SCAN", "program": "dft", "energy_above_hull_meV_per_atom": 45, "magnetic_order": "none"}, "notes_on_the_results": {"notes": ["Every transition is moved up by 1.11 eV, which makes the least direct gap 4.31 eV, as in HSE06. The band gap in HSE06 is 4.17 eV, and without phonons nothing is absorbed between the two.", "The transition across r²SCAN's least direct gap, at Γ, is forbidden or nearly so: its Kane energy 2|p|²/m is under 0.01 eV. The first transition at that point whose mean Kane energy is 1 eV or more lies 0.80 eV higher.", "Direct absorption that is under 1 per μm, but can still matter in a thick piece, begins at the least direct gap of 4.31 eV.", "Some polarisation reaches 1 per μm at 4.86 eV, and at 5.06 eV all of them do, a spread of 0.20 eV. By axis, it is first reached at 5.06 eV across c and 4.86 eV along c.", "Up to 11 eV, the mean ε₂, smoothed by 0.1 eV, has peaks of 1.9 at 6.1 eV, 1.0 at 7.7 eV, 2.6 at 8.3 eV and 4.3 at 10.7 eV.", "The onsets share the error of HSE06's gap. In our tests on crystals other than halides to which it gave 4 to 6 eV, HSE06 missed 14 measured band gaps by 0.4 eV on average, nearly always too narrow, and 28 edges of absorption by as much, either way."]}, "run_times": {"this_property": ["HSE06 single point with band energies (9 atoms, 48 k-points, bands at 3 k-points): 54 s on 16 vCPUs (Intel Xeon).", "r²SCAN single point with independent-particle optics (9 atoms, 108 k-points, 72 bands, k·p interpolation between the k-points): 38 s on 4 vCPUs (Intel Xeon).", "r²SCAN single point with independent-particle optics (9 atoms, 108 k-points, 1 k-point for the optics, 17 empty bands): 16 s on 4 vCPUs (Intel Xeon).", "Together these used 18 vCPU-minutes."]}}